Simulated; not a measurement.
{"formula": "CoP", "space_group": "Pnma", "property": "the elastic constants, and the bulk, shear and Young's moduli", "method": {"name": "small strains, starting from the crystal as relaxed in RPBE", "program": "our DFT code", "run_in": "RPBE", "as_run": ["Our DFT code strained the relaxed crystal, in RPBE."], "in_general": "The cell is strained slightly along each independent direction, its atoms are relaxed, and the elastic constants are read from the stresses, in the ground state's own method and magnetic order. The moduli are Hill's means for a dense polycrystal at 0 K. They say how a perfect crystal gives at first, and nothing of when it yields or breaks. Our DFT code, VASP or ABINIT gives the forces and stresses, and our own scripts fit the constants to them. Outside our DFT code they also relax the atoms, and they correct VASP's stress for its cutoff."}, "notes": ["Our DFT code strained the relaxed crystal, in RPBE."], "values": {"bulk_modulus_in_GPa": 183, "shear_modulus_in_GPa": 104, "Young's_modulus_in_GPa": 263}, "structure": {"cell": {"a": 5.099, "b": 3.288, "c": 5.58}, "sites": [["Co", "4c", -0.0006, 0.25, 0.1969], ["P", "4c", 0.1913, 0.25, 0.5821]], "relaxed_in": "RPBE", "starting_structure": "a measured one from the Crystallography Open Database"}, "notes_on_the_results": {"notes": ["Elastic constants in GPa (atoms relaxed under strains of about 2%, x along a and y in the plane of a and b): C₁₁ = 331, C₁₂ = 126, C₁₃ = 109, C₂₂ = 285, C₂₃ = 129, C₃₃ = 305, C₄₄ = 109, C₅₅ = 125, C₆₆ = 108.", "A polycrystal, by Hill's mean: bulk modulus 183 GPa, shear modulus 104 GPa, Young's modulus 263 GPa, Poisson's ratio 0.26."]}, "run_times": {"this_calculation": ["Our DFT code, RPBE relaxation in a fixed cell for the elastic constants, 6 runs (8 atoms, 3,276 k-points): from 48 s to 66 s (both of those: 5 steps) on 16 vCPUs (AMD EPYC), summing to 5.5 min."]}}